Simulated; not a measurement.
{"formula": "TiNiCu", "space_group": "I4mm", "property": "plasma frequency and Fermi velocity", "method": {"name": "r²SCAN", "program": "The DFT code and BoltzTraP2 26.3.1", "known_error": "In our tests on 28 metals, its plasma frequencies missed the measured ones by 13% in the median and were mostly too high, most of all in the magnets Fe and FeSn, at 1.7 and 2.6 times the measured."}, "notes": ["BoltzTraP2 interpolated the bands from 444 irreducible k-points. The sums over the Fermi surface are at 300 K, without spin–orbit coupling. The plasma frequency is Drude's, unscreened. All electrons are taken to have one mean free path λ, which isn't calculated. Correlations that make electrons heavier are left out."], "values": {"plasma_frequency_eV": 3.92, "rms_fermi_velocity_1e5_m_per_s": 4.18, "resistivity_times_mean_free_path_1e-16_ohm_m2": 14.0, "lowest_plasma_frequency_eV": 3.26, "highest_plasma_frequency_eV": 4.21, "resistivity_times_mean_free_path_along_best_axis_1e-16_ohm_m2": 12.3, "resistivity_times_mean_free_path_along_worst_axis_1e-16_ohm_m2": 19.4}, "structure": {"cell": {"a": 3.102, "c": 7.871}, "sites": [["Ti", "2a", 0, 0, 0], ["Ni", "2a", 0, 0, 0.3427], ["Cu", "2a", 0, 0, 0.6754]], "relaxed_in": "r²SCAN", "starting_structure": "a calculated one from the Materials Project"}, "ground_state": {"method": "r²SCAN", "program": "dft", "energy_above_hull_meV_per_atom": 0, "magnetic_order": "none"}, "notes_on_the_results": {"notes": ["The plasma frequency is 4.21 eV in the ab plane and 3.26 along c, with a root mean square of 3.92. On their own k-mesh, these sums have 0.42 states per eV and atom at the Fermi level.", "The resistivity times λ is 12.3 × 10⁻¹⁶ Ω m² in the ab plane and 19.4 along c, with a harmonic mean of 14.0."]}, "run_times": {"this_property": ["r²SCAN single point with band energies, 3 runs (3 atoms, 1,125 k-points): from 9 s (bands at 180 k-points) to 13 s (bands at 444 k-points) on 4 vCPUs (AMD EPYC), summing to 34 s.", "BoltzTraP2, band interpolation and Boltzmann transport, 2 runs (3 atoms, 1 band): 4 s (180 irreducible k-points) and 4 s (444 irreducible k-points) on 4 vCPUs (AMD EPYC).", "Together these used 2.8 vCPU-minutes."]}}